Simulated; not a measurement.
{"formula": "Ca4Ni", "space_group": "Pm-3m", "property": "Bader charges", "method": {"name": "r²SCAN, with Bader's analysis of the density", "program": "our DFT code", "known_error": "In our tests on over 100 crystals, our DFT code's and VASP's mean charges of an element differed by 0.01 e in the median, and by about 0.3 e at most, in perchlorates, where our DFT code's match a calculation with all the electrons."}, "notes": ["Sites are numbered by element in the order of the structure's list, and are given only where an element's atoms differ by 0.05 e or more.", "A Bader charge is not an oxidation state: in a salt it's usually smaller, and in an alloy it also counts how the atoms share the space.", "Our own script averages the atoms' charges, and gives any maximum of the density on a bond between two like atoms of a non-metal or metalloid to those atoms.", "Electrons between the atoms, as in an electride, count as an atom's unless the density has a maximum there."], "values": {"mean_charges_e": {"Ca": 0.83, "Ni": -3.31}, "charges_of_unlike_sites_e": {"Ca1": 0.0, "Ca2": 1.1}, "mean_basin_volumes_Å3": {"Ca": 27.2, "Ni": 64.4}}, "structure": {"cell": {"a": 5.576}, "sites": [["Ca", "1a", 0, 0, 0], ["Ca", "3c", 0, 0.5, 0.5], ["Ni", "1b", 0.5, 0.5, 0.5]], "relaxed_in": "r²SCAN", "starting_structure": "a calculated one from the Alexandria database"}, "ground_state": {"method": "r²SCAN", "program": "our DFT code", "energy_above_hull_meV_per_atom": 48, "magnetic_order": "none"}, "run_times": {"this_property": ["Our DFT code, r²SCAN single point with Bader charges (5 atoms, 500 k-points): 11 s on 4 vCPUs (AMD EPYC)."]}}